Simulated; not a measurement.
{"material": "amorphous SiO₂/largely crystalline HfO₂ with an oxide layer of 50% Cs and 50% Sc", "family": "dipole layers between amorphous silica and largely crystalline hafnia", "design": {"dopant": "Cs", "codopant": "Sc", "share": 50}, "added_cations_1e14_per_cm2": {"Cs": 3.63, "Sc": 3.63}, "method": "Learned potentials made this structure. NEP89 quenched the two films, and PET-MAD relaxed them, and then, with every mass set to 25 u, melted the middle of the stack at 5000 K, held it at 3200 K for 4.5 ps, cooled it to 1400 K in 9 ps and then to 100 K, and relaxed it. r²SCAN at 500 eV (PAW, Γ point, dipole correction) then relaxed it for up to 12 steps, towards 0.12 eV/Å. Atoms tagged 0 stayed where the potentials put them, and those tagged 2 moved as one body. The undoped stacks' and crystalline oxides' values were calculated beforehand in the DFT code, with the same PAW files. A threshold shift is the vacuum step of a blank, which is the same stack with a layer of HfO₂, less this stack's.", "check_against_measurements": "This method missed its check: for six elements, differences between mean shifts were 0.32 V off, where 0.25 was allowed and predicting no change gives 0.44. That supports a large change's direction, and not its size. The other quantities are unchecked. No measured shift was compared for Cs. Measured with Sc alone, in other stacks: −0.05 V for a whole film of its oxide, with fixed charge taken out (Adachi et al., ECS Transactions 11(4), 157, 2007).", "limits": "There is no silicon channel, gate metal or fixed charge, and the layer was put at the interface by hand. The potentials have no explicit long-range electrostatics. PET-MAD's energies favour large dipoles more than r²SCAN's do, so it probably exaggerates differences between layers. The slab's free faces can set its gap. The melt's height is fixed by an assumed volume for each oxide, which the added thickness mostly repeats.", "note": "This is one small glass. Its step scatters from glass to glass by 0.6 to 1.2 V, depending on the layer, so only the mean of many is a prediction. A state's shares are as the DFT code divides it among the atoms, and another division would give other shares.", "zero_of_the_shifts": "The blank only adds HfO₂ to HfO₂, which should shift nothing, yet its vacuum step lies 0.26 ± 0.05 V from that of the stack with no layer, for an unknown cause. So the zero of these shifts is unsure by about that much, and those from the blank were mostly more negative than the measured ones.", "threshold_shift_of_all_cells_V": {"mean": -1.004, "standard_error": 0.094, "cells": 127, "mean_from_the_stack_with_no_layer": -0.738}, "r2SCAN": {"vacuum_step_hafnia_less_silica_eV": -1.187, "slab_gap_eV": 4.279, "highest_filled_state_shares": {"Si": 0.03, "O": 0.92, "Hf": 0.01, "Cs": 0.03, "Sc": 0.01}, "lowest_empty_state_shares": {"Si": 0.0, "O": 0.43, "Hf": 0.52, "Cs": 0.02, "Sc": 0.03}, "threshold_shift_V": -0.061, "largest_force_left_eV_per_angstrom": 0.08, "dopants": {"Cs": {"effective_coordination_number": 5.32, "oxygen_bond_angstrom": 3.048, "share_of_its_oxygens_on_Si": 0.67, "share_of_its_oxygens_on_Hf": 0.29}, "Sc": {"effective_coordination_number": 4.15, "oxygen_bond_angstrom": 2.001, "share_of_its_oxygens_on_Si": 0.31, "share_of_its_oxygens_on_Hf": 0.62}}, "Si_O_Si_bridges": 45, "oxygens_on_one_Si": 6, "O_O_bonds": 0}, "structure_from_the_learned_potentials": {"cell_angstrom": [10.5, 10.5, 30.0], "elements": "Si O O O O O O Si O Si O O Si O Si Si O O O O O O O Si O Si Si Si O Si O O Si O Si O O O Si Si O O O O O O Si Si O O O O O O Si Si O O O O O Si Si O O O O Si O Si O Si Hf O O Hf O O Hf Hf Hf O O Hf O O Hf O O O O O O Hf Hf O O Hf O O O O O O O O Hf O O Hf O O Hf Hf O O Hf O O O O O O Hf O Hf O O O Hf O O O Hf Hf Hf Hf O O O O O Hf Hf Cs O O Sc O O Sc O Cs O Cs O Cs Sc O Sc", "tags": "1110101010101110100110010101011000111110100101100001110011010011010000012111122211122211212122121112111211122212212212112221211112122121212122221111111111111111", "positions_angstrom": [[7.57, 3.338, 11.869], [2.295, 10.313, 11.58], [2.818, 4.899, 10.738], [4.388, 4.452, 6.374], [2.578, 7.541, 11.721], [7.135, 4.186, 6.306], [0.603, 4.786, 11.873], [8.097, 5.47, 6.682], [5.758, 1.269, 14.951], [2.338, 1.19, 6.118], [6.188, 1.043, 10.115], [5.652, 2.505, 7.751], [5.307, 7.941, 9.919], [7.703, 5.997, 10.656], [10.016, 4.489, 13.067], [0.326, 8.301, 8.743], [6.773, 8.533, 10.288], [5.387, 7.601, 8.351], [7.51, 8.94, 7.284], [6.17, 10.161, 12.635], [3.759, 5.672, 13.062], [2.685, 3.723, 8.086], [7.8, 0.941, 7.875], [1.635, 3.83, 11.107], [9.202, 10.196, 5.729], [6.921, 0.525, 11.467], [0.176, 9.542, 6.06], [3.48, 6.151, 11.561], [9.549, 5.746, 5.981], [3.014, 1.298, 11.565], [7.201, 1.843, 12.311], [5.148, 8.707, 6.089], [6.307, 1.23, 8.523], [0.181, 9.492, 7.675], [2.652, 8.905, 10.828], [4.398, 5.83, 18.759], [9.405, 8.346, 9.504], [4.815, 6.614, 10.725], [7.403, 4.94, 9.441], [5.132, 10.328, 6.346], [4.161, 1.213, 12.715], [1.743, 5.409, 6.146], [5.978, 4.854, 8.587], [0.155, 4.071, 14.43], [0.517, 6.892, 7.953], [3.293, 1.683, 9.972], [5.123, 0.326, 13.768], [0.481, 6.482, 6.379], [0.49, 7.967, 5.593], [2.345, 2.781, 5.66], [3.814, 0.568, 5.8], [4.157, 9.052, 10.238], [1.567, 8.653, 9.673], [9.108, 3.337, 12.372], [2.765, 4.144, 6.516], [6.256, 7.944, 7.021], [7.54, 3.518, 10.232], [9.057, 5.814, 13.125], [8.501, 5.274, 8.257], [4.408, 9.588, 14.52], [6.557, 0.323, 5.683], [7.849, 10.387, 6.614], [7.996, 6.601, 12.174], [8.807, 8.002, 11.94], [1.267, 0.123, 5.488], [1.097, 2.992, 9.798], [5.297, 0.058, 7.971], [2.272, 2.344, 8.831], [1.971, 1.234, 7.701], [5.749, 4.013, 7.197], [7.004, 6.656, 6.402], [8.351, 8.796, 10.616], [9.981, 2.167, 24.076], [4.584, 0.39, 20.626], [5.078, 1.522, 18.48], [0.512, 5.644, 20.317], [9.981, 0.636, 20.005], [3.583, 3.916, 24.503], [2.141, 7.414, 22.981], [4.732, 5.664, 24.069], [3.188, 4.054, 18.891], [6.69, 7.03, 12.977], [4.437, 9.132, 18.62], [9.98, 5.666, 24.085], [5.981, 5.665, 22.484], [6.023, 0.414, 24.451], [0.772, 2.175, 20.412], [1.876, 3.989, 20.858], [8.832, 7.417, 24.512], [5.766, 6.14, 15.602], [8.835, 0.423, 24.511], [7.063, 8.967, 18.862], [8.833, 3.915, 24.507], [4.73, 9.161, 24.075], [0.503, 9.203, 20.342], [0.731, 9.159, 22.5], [2.149, 2.235, 18.892], [8.179, 4.101, 19.015], [1.846, 5.623, 18.791], [0.774, 3.918, 24.45], [7.084, 7.369, 20.895], [2.99, 7.618, 16.97], [9.844, 7.411, 20.752], [3.259, 9.163, 22.687], [9.581, 8.993, 18.775], [1.9, 9.228, 18.97], [3.069, 7.464, 18.973], [8.51, 2.167, 22.688], [0.775, 0.416, 24.45], [7.396, 7.416, 22.978], [7.163, 4.104, 20.783], [3.583, 7.414, 24.502], [9.982, 9.165, 24.087], [5.654, 5.733, 20.42], [8.51, 9.168, 22.7], [3.255, 5.664, 22.686], [8.269, 0.151, 18.933], [0.738, 2.165, 22.494], [9.491, 5.763, 18.819], [3.043, 0.286, 16.986], [0.729, 5.669, 22.498], [3.262, 2.163, 22.693], [6.024, 3.921, 24.45], [5.866, 2.018, 20.32], [3.584, 0.412, 24.506], [5.665, 9.149, 20.365], [7.59, 2.133, 19.185], [7.821, 0.612, 17.052], [1.818, 7.36, 20.747], [7.398, 0.417, 22.983], [1.881, 0.413, 20.857], [8.508, 5.667, 22.697], [6.023, 7.411, 24.446], [8.42, 7.411, 19.356], [7.394, 3.917, 22.978], [3.228, 0.392, 18.962], [4.73, 2.164, 24.082], [7.148, 0.263, 20.786], [5.984, 2.171, 22.499], [6.622, 4.3, 12.688], [0.774, 7.416, 24.459], [5.984, 9.16, 22.493], [2.145, 3.914, 22.977], [2.147, 0.413, 22.979], [2.556, 2.566, 15.124], [9.952, 3.65, 19.988], [7.145, 3.733, 17.206], [5.631, 5.142, 17.193], [8.346, 10.366, 11.021], [2.111, 2.573, 12.084], [5.612, 5.615, 13.736], [4.139, 3.796, 17.176], [7.496, 8.504, 15.322], [6.952, 5.852, 18.804], [9.283, 1.391, 14.496], [4.533, 7.464, 20.608], [1.49, 6.817, 14.67], [6.296, 1.879, 16.88], [4.686, 3.78, 20.251], [3.955, 9.207, 16.466]]}, "structure_after_r2SCAN": {"cell_angstrom": [10.5, 10.5, 30.0], "elements": "Si O O O O O O Si O Si O O Si O Si Si O O O O O O O Si O Si Si Si O Si O O Si O Si O O O Si Si O O O O O O Si Si O O O O O O Si Si O O O O O Si Si O O O O Si O Si O Si Hf O O Hf O O Hf Hf Hf O O Hf O O Hf O O O O O O Hf Hf O O Hf O O O O O O O O Hf O O Hf O O Hf Hf O O Hf O O O O O O Hf O Hf O O O Hf O O O Hf Hf Hf Hf O O O O O Hf Hf Cs O O Sc O O Sc O Cs O Cs O Cs Sc O Sc", "tags": "1110101010101110100110010101011000111110100101100001110011010011010000012111122211122211212122121112111211122212212212112221211112122121212122221111111111111111", "positions_angstrom": [[7.548, 3.295, 11.832], [2.255, 10.298, 11.519], [2.785, 4.887, 10.688], [4.388, 4.452, 6.374], [2.548, 7.519, 11.66], [7.135, 4.186, 6.306], [0.615, 4.723, 11.922], [8.097, 5.47, 6.682], [5.667, 1.073, 14.868], [2.338, 1.19, 6.118], [6.189, 1.014, 10.106], [5.652, 2.505, 7.751], [5.313, 7.927, 9.921], [7.712, 5.964, 10.641], [9.978, 4.412, 13.065], [0.326, 8.301, 8.743], [6.791, 8.493, 10.281], [5.387, 7.601, 8.351], [7.51, 8.94, 7.284], [6.196, 10.066, 12.571], [3.71, 5.645, 13.006], [2.685, 3.723, 8.086], [7.8, 0.941, 7.875], [1.638, 3.801, 11.104], [9.202, 10.196, 5.729], [6.925, 0.486, 11.447], [0.176, 9.542, 6.06], [3.45, 6.134, 11.51], [9.549, 5.746, 5.981], [3.019, 1.26, 11.51], [7.167, 1.809, 12.294], [5.148, 8.707, 6.089], [6.307, 1.23, 8.523], [0.181, 9.492, 7.675], [2.655, 8.893, 10.789], [4.228, 5.556, 18.546], [9.416, 8.326, 9.511], [4.805, 6.593, 10.708], [7.406, 4.915, 9.43], [5.132, 10.328, 6.346], [4.172, 1.103, 12.632], [1.743, 5.409, 6.146], [5.978, 4.854, 8.587], [0.047, 3.98, 14.454], [0.517, 6.892, 7.953], [3.312, 1.675, 9.937], [5.081, 0.149, 13.665], [0.481, 6.482, 6.379], [0.49, 7.967, 5.593], [2.345, 2.781, 5.66], [3.814, 0.568, 5.8], [4.176, 9.047, 10.25], [1.605, 8.65, 9.609], [9.09, 3.288, 12.314], [2.765, 4.144, 6.516], [6.256, 7.944, 7.021], [7.533, 3.48, 10.194], [9.038, 5.755, 13.108], [8.501, 5.274, 8.257], [4.344, 9.383, 14.327], [6.557, 0.323, 5.683], [7.849, 10.387, 6.614], [7.997, 6.56, 12.153], [8.817, 7.962, 11.938], [1.267, 0.123, 5.488], [1.089, 2.966, 9.798], [5.297, 0.058, 7.971], [2.272, 2.344, 8.831], [1.971, 1.234, 7.701], [5.749, 4.013, 7.197], [7.004, 6.656, 6.402], [8.361, 8.775, 10.622], [9.772, 1.893, 23.833], [4.386, 0.113, 20.394], [4.863, 1.259, 18.253], [0.34, 5.369, 20.062], [9.809, 0.379, 19.757], [3.374, 3.641, 24.26], [1.931, 7.14, 22.738], [4.522, 5.39, 23.826], [3.034, 3.782, 18.636], [6.683, 7.003, 12.928], [4.279, 8.868, 18.384], [9.77, 5.392, 23.841], [5.772, 5.391, 22.241], [5.814, 0.14, 24.207], [0.606, 1.908, 20.163], [1.687, 3.716, 20.611], [8.622, 7.143, 24.268], [5.697, 6.115, 15.517], [8.625, 0.149, 24.268], [6.895, 8.713, 18.633], [8.623, 3.64, 24.263], [4.52, 8.887, 23.831], [0.326, 8.933, 20.095], [0.521, 8.885, 22.256], [1.98, 1.966, 18.629], [8.007, 3.84, 18.773], [1.682, 5.345, 18.549], [0.565, 3.643, 24.206], [6.894, 7.104, 20.656], [2.883, 7.334, 16.742], [9.659, 7.145, 20.522], [3.049, 8.889, 22.444], [9.413, 8.725, 18.535], [1.723, 8.938, 18.726], [2.898, 7.189, 18.737], [8.301, 1.893, 22.444], [0.565, 0.142, 24.206], [7.187, 7.142, 22.734], [6.986, 3.839, 20.545], [3.373, 7.14, 24.258], [9.772, 8.891, 23.843], [5.477, 5.466, 20.193], [8.3, 8.894, 22.457], [3.046, 5.39, 22.442], [8.1, -0.108, 18.725], [0.528, 1.891, 22.25], [9.322, 5.505, 18.582], [2.855, -0.054, 16.735], [0.52, 5.395, 22.254], [3.052, 1.889, 22.449], [5.814, 3.647, 24.206], [5.656, 1.741, 20.092], [3.374, 0.138, 24.262], [5.482, 8.881, 20.128], [7.342, 1.878, 18.912], [7.727, 0.374, 16.854], [1.627, 7.084, 20.501], [7.188, 0.143, 22.74], [1.692, 0.139, 20.604], [8.299, 5.393, 22.453], [5.813, 7.137, 24.202], [8.251, 7.149, 19.132], [7.185, 3.643, 22.734], [3.038, 0.112, 18.698], [4.52, 1.89, 23.838], [6.956, 0.009, 20.553], [5.774, 1.897, 22.256], [6.604, 4.273, 12.637], [0.564, 7.142, 24.216], [5.775, 8.886, 22.249], [1.936, 3.64, 22.733], [1.937, 0.139, 22.735], [2.415, 2.305, 15.031], [9.78, 3.358, 19.701], [7.02, 3.533, 16.955], [5.494, 4.946, 16.985], [8.362, 10.347, 11.01], [2.147, 2.542, 12.058], [5.565, 5.604, 13.65], [4.033, 3.558, 16.945], [7.631, 8.336, 15.253], [6.783, 5.587, 18.588], [9.233, 1.299, 14.468], [4.346, 7.203, 20.371], [1.305, 6.798, 14.491], [6.185, 1.675, 16.753], [4.498, 3.506, 20.024], [3.884, 8.908, 16.255]]}, "run_times": ["melt and quench of 2 cells with the learned potential PET-MAD, 64 runs (160 atoms): 2,066 to 4,854 s each on 4 vCPUs (AMD EPYC, Intel Xeon).", "r²SCAN relaxation, 127 runs (160 atoms): 124 to 1,353 s each on 16 vCPUs (AMD EPYC, Intel Xeon).", "HSE06 single point, 4 runs (160 atoms): 469 to 1,361 s each on 16 vCPUs (AMD EPYC, Intel Xeon)."]}